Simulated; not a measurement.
{"material": "amorphous SiO₂/largely crystalline HfO₂ with an oxide layer of 75% Al and 25% Ac", "family": "dipole layers between amorphous silica and largely crystalline hafnia", "design": {"dopant": "Ac", "codopant": "Al", "share": 75}, "added_cations_1e14_per_cm2": {"Ac": 1.81, "Al": 5.44}, "method": "Learned potentials made this structure. NEP89 quenched the two films, and PET-MAD relaxed them, and then, with every mass set to 25 u, melted the middle of the stack at 5000 K, held it at 3200 K for 4.5 ps, cooled it to 1400 K in 9 ps and then to 100 K, and relaxed it. r²SCAN at 500 eV (PAW, Γ point, dipole correction) then relaxed it for up to 12 steps, towards 0.12 eV/Å. Atoms tagged 0 stayed where the potentials put them, and those tagged 2 moved as one body. The undoped stacks' and crystalline oxides' values were calculated beforehand in the DFT code, with the same PAW files. A threshold shift is the vacuum step of a blank, which is the same stack with a layer of HfO₂, less this stack's.", "check_against_measurements": "This method missed its check: for six elements, differences between mean shifts were 0.32 V off, where 0.25 was allowed and predicting no change gives 0.44. That supports a large change's direction, and not its size. The other quantities are unchecked. No measured shift was compared for Ac. Measured with Al alone, in other stacks: +40 mV for each 10¹⁴/cm² (Suarez-Segovia et al., IEEE Electron Device Letters), and +0.12 V for 0.56 nm of its oxide (Zheng et al., IEEE Transactions on Electron Devices, 2022).", "limits": "There is no silicon channel, gate metal or fixed charge, and the layer was put at the interface by hand. The potentials have no explicit long-range electrostatics. PET-MAD's energies favour large dipoles more than r²SCAN's do, so it probably exaggerates differences between layers. The slab's free faces can set its gap. The melt's height is fixed by an assumed volume for each oxide, which the added thickness mostly repeats.", "note": "This is one small glass. Its step scatters from glass to glass by 0.6 to 1.2 V, depending on the layer, so only the mean of many is a prediction. A state's shares are as the DFT code divides it among the atoms, and another division would give other shares.", "zero_of_the_shifts": "The blank only adds HfO₂ to HfO₂, which should shift nothing, yet its vacuum step lies 0.26 ± 0.05 V from that of the stack with no layer, for an unknown cause. So the zero of these shifts is unsure by about that much, and those from the blank were mostly more negative than the measured ones. This layer's mean shift is negative from the blank and positive from the stack with no layer, so the calculation doesn't show which way it moves a threshold.", "threshold_shift_of_all_cells_V": {"mean": -0.082, "standard_error": 0.082, "cells": 128, "mean_from_the_stack_with_no_layer": 0.183}, "r2SCAN": {"vacuum_step_hafnia_less_silica_eV": -0.743, "slab_gap_eV": 4.085, "highest_filled_state_shares": {"O": 0.95, "Si": 0.0, "Hf": 0.05, "Ac": 0.0, "Al": 0.0}, "lowest_empty_state_shares": {"O": 0.62, "Si": 0.06, "Hf": 0.24, "Ac": 0.05, "Al": 0.03}, "threshold_shift_V": -0.917, "largest_force_left_eV_per_angstrom": 0.145, "dopants": {"Ac": {"effective_coordination_number": 5.93, "oxygen_bond_angstrom": 2.575, "share_of_its_oxygens_on_Si": 0.45, "share_of_its_oxygens_on_Hf": 0.73}, "Al": {"effective_coordination_number": 4.56, "oxygen_bond_angstrom": 1.836, "share_of_its_oxygens_on_Si": 0.17, "share_of_its_oxygens_on_Hf": 0.83}}, "Si_O_Si_bridges": 44, "oxygens_on_one_Si": 9, "O_O_bonds": 0}, "structure_from_the_learned_potentials": {"cell_angstrom": [10.5, 10.5, 29.0], "elements": "O O O O O O Si O O O O Si O Si O O O O O O Si Si O O O Si O O Si Si O O Si O O O Si Si O O O Si O Si O Si O O O O O Si Si Si O O Si Si O Si O Si O Si O O O Si O O O Si O Hf Hf O O Hf O Hf Hf O O Hf O O Hf O O O O O Hf Hf Hf O O O O O O Hf O Hf O O O Hf O Hf O Hf Hf Hf O O Hf O O O O O O Hf O O O O O O O O Hf O O O Hf Hf O O Hf Hf O O O O O O O O Ac Al Al O Al Al Al O O Al O Ac O O", "tags": "01110010100100101010101110010100001011001011010001100111001001001101110112221122112222222111111122212222122211122111112121111222112112212122211111111111111111111111", "positions_angstrom": [[5.513, 0.102, 5.728], [9.601, 0.873, 10.134], [10.035, 6.438, 12.192], [6.059, 7.035, 10.564], [1.048, 9.253, 6.491], [4.401, 6.578, 8.616], [4.343, 3.614, 9.877], [0.268, 1.223, 5.686], [5.253, 1.424, 13.444], [9.171, 1.807, 7.673], [7.974, 6.078, 5.558], [5.013, 2.754, 12.623], [6.774, 4.021, 6.537], [9.333, 6.546, 8.3], [8.833, 2.844, 11.834], [2.059, 8.61, 8.805], [8.06, 0.352, 12.256], [5.366, 3.629, 8.618], [9.265, 6.598, 9.863], [2.837, 3.448, 9.178], [5.035, 7.735, 9.537], [8.251, 4.642, 6.337], [4.664, 4.967, 10.766], [8.245, 8.383, 11.446], [7.609, 5.675, 11.747], [6.03, 10.327, 8.742], [4.247, 4.987, 6.574], [6.467, 10.283, 10.345], [10.263, 1.562, 8.825], [2.374, 8.759, 10.406], [8.074, 7.434, 7.745], [4.642, 2.486, 6.319], [9.298, 1.867, 6.052], [9.106, 3.44, 5.615], [0.033, 0.967, 12.592], [2.879, 0.58, 6.227], [7.194, 9.623, 11.678], [1.057, 6.149, 11.621], [4.71, 0.629, 8.201], [7.489, 8.835, 5.632], [2.294, 1.116, 13.61], [4.408, 0.924, 6.611], [3.982, 8.561, 10.467], [1.362, 0.036, 12.749], [7.22, 0.104, 7.688], [5.842, 5.738, 11.599], [5.75, 8.758, 8.504], [9.016, 5.047, 7.726], [2.831, 7.26, 6.671], [1.558, 3.002, 11.469], [0.539, 2.234, 18.021], [1.318, 0.357, 6.607], [1.547, 7.996, 7.397], [1.452, 3.689, 10.023], [1.691, 7.57, 11.247], [1.136, 5.259, 10.268], [7.268, 7.373, 6.312], [4.265, 6.544, 6.994], [4.239, 8.355, 14.416], [5.257, 3.793, 7.006], [1.049, 0.831, 8.144], [5.645, 7.82, 13.826], [5.643, 7.14, 6.352], [7.098, 10.354, 6.076], [4.598, 2.485, 11.037], [1.952, 10.099, 11.261], [0.276, 7.023, 7.68], [9.244, 1.306, 11.673], [6.272, 9.031, 12.905], [0.239, 3.052, 9.22], [8.124, 0.929, 5.414], [8.734, 6.864, 11.328], [3.871, 9.522, 18.059], [0.517, 1.898, 23.155], [0.518, 7.152, 23.153], [5.77, 3.051, 23.576], [0.271, 10.024, 17.978], [2.305, 3.242, 18.253], [9.271, 8.302, 23.578], [9.268, 9.737, 22.049], [0.444, 0.835, 19.515], [9.193, 9.944, 19.984], [2.262, 8.3, 23.579], [7.517, 7.154, 23.158], [7.517, 0.648, 21.568], [4.017, 0.648, 21.566], [2.268, 4.486, 22.056], [5.768, 8.302, 23.586], [9.268, 5.86, 23.527], [5.486, 2.019, 19.276], [7.455, 2.891, 18.25], [7.635, 8.258, 17.881], [7.423, 1.106, 19.523], [1.889, 8.782, 18.139], [9.495, 3.476, 18.378], [8.192, 0.25, 17.865], [7.521, 3.374, 21.762], [4.018, 5.899, 21.571], [0.521, 5.891, 21.574], [8.684, 4.609, 14.122], [0.519, 3.365, 21.764], [4.017, 7.15, 23.158], [5.765, 0.61, 23.523], [2.266, 9.735, 22.048], [4.041, 4.372, 18.019], [0.518, 8.615, 21.755], [2.27, 5.858, 23.528], [5.769, 4.491, 22.052], [1.278, 4.079, 15.024], [3.905, 0.7, 19.304], [9.317, 9.339, 15.497], [5.767, 9.739, 22.054], [9.271, 4.489, 22.055], [6.989, 6.552, 16.851], [5.73, 4.74, 19.887], [9.484, 4.835, 19.841], [1.943, 3.18, 13.363], [8.784, 5.858, 16.907], [2.266, 3.047, 23.584], [5.881, 9.977, 19.655], [4.018, 3.373, 21.767], [6.948, 1.631, 15.649], [2.298, 4.692, 19.906], [4.097, 5.868, 19.414], [0.372, 6.808, 15.017], [9.266, 0.608, 23.522], [4.019, 8.622, 21.769], [0.517, 0.641, 21.57], [9.257, 2.03, 19.817], [2.46, 7.033, 18.924], [7.516, 5.9, 21.574], [2.331, 1.974, 19.781], [7.703, 10.329, 16.055], [9.268, 3.05, 23.581], [5.766, 5.86, 23.526], [9.144, 3.298, 16.36], [7.518, 1.904, 23.151], [0.606, 5.99, 19.429], [7.517, 8.622, 21.767], [2.266, 0.605, 23.52], [4.017, 1.9, 23.152], [9.984, 5.016, 15.504], [2.137, 9.954, 19.881], [5.316, 7.098, 18.169], [6.612, 7.289, 15.034], [5.909, 9.624, 16.496], [6.215, 3.926, 12.536], [1.098, 9.235, 13.648], [5.267, 6.462, 12.956], [3.417, 1.682, 17.444], [4.165, 0.359, 15.291], [9.222, 9.034, 18.451], [7.412, 3.121, 16.396], [10.438, 7.693, 18.678], [5.748, 3.669, 18.483], [5.66, 8.897, 18.171], [0.349, 8.604, 15.113], [3.83, 3.576, 13.461], [6.344, 4.509, 16.818], [7.986, 4.089, 12.655], [0.726, 4.752, 17.777], [2.715, 6.453, 14.809], [1.855, 8.578, 16.151], [1.873, 5.438, 12.815]]}, "structure_after_r2SCAN": {"cell_angstrom": [10.5, 10.5, 29.0], "elements": "O O O O O O Si O O O O Si O Si O O O O O O Si Si O O O Si O O Si Si O O Si O O O Si Si O O O Si O Si O Si O O O O O Si Si Si O O Si Si O Si O Si O Si O O O Si O O O Si O Hf Hf O O Hf O Hf Hf O O Hf O O Hf O O O O O Hf Hf Hf O O O O O O Hf O Hf O O O Hf O Hf O Hf Hf Hf O O Hf O O O O O O Hf O O O O O O O O Hf O O O Hf Hf O O Hf Hf O O O O O O O O Ac Al Al O Al Al Al O O Al O Ac O O", "tags": "01110010100100101010101110010100001011001011010001100111001001001101110112221122112222222111111122212222122211122111112121111222112112212122211111111111111111111111", "positions_angstrom": [[5.513, 0.102, 5.728], [9.593, 0.88, 10.127], [10.12, 6.364, 12.196], [6.115, 6.97, 10.516], [1.048, 9.253, 6.491], [4.401, 6.578, 8.616], [4.332, 3.63, 9.862], [0.268, 1.223, 5.686], [5.465, 1.387, 13.272], [9.171, 1.807, 7.673], [7.974, 6.078, 5.558], [5.138, 2.722, 12.523], [6.774, 4.021, 6.537], [9.333, 6.546, 8.3], [8.869, 2.871, 11.826], [2.059, 8.61, 8.805], [8.152, 0.329, 12.294], [5.366, 3.629, 8.618], [9.317, 6.618, 9.859], [2.837, 3.448, 9.178], [5.065, 7.71, 9.542], [8.251, 4.642, 6.337], [4.636, 4.98, 10.753], [8.35, 8.392, 11.443], [7.703, 5.691, 11.737], [6.03, 10.327, 8.742], [4.247, 4.987, 6.574], [6.565, 10.318, 10.307], [10.263, 1.562, 8.825], [2.41, 8.775, 10.378], [8.074, 7.434, 7.745], [4.642, 2.486, 6.319], [9.298, 1.867, 6.052], [9.106, 3.44, 5.615], [0.091, 1.032, 12.548], [2.879, 0.58, 6.227], [7.282, 9.638, 11.621], [1.162, 6.16, 11.592], [4.71, 0.629, 8.201], [7.489, 8.835, 5.632], [2.439, 1.171, 13.383], [4.408, 0.924, 6.611], [4.014, 8.534, 10.474], [1.445, 0.132, 12.583], [7.22, 0.104, 7.688], [5.905, 5.661, 11.563], [5.75, 8.758, 8.504], [9.016, 5.047, 7.726], [2.831, 7.26, 6.671], [1.521, 3.029, 11.417], [0.87, 2.554, 17.642], [1.318, 0.357, 6.607], [1.547, 7.996, 7.397], [1.441, 3.717, 9.98], [1.678, 7.625, 11.224], [1.174, 5.298, 10.211], [7.268, 7.373, 6.312], [4.265, 6.544, 6.994], [4.561, 8.224, 14.494], [5.257, 3.793, 7.006], [1.049, 0.831, 8.144], [5.896, 7.794, 13.726], [5.643, 7.14, 6.352], [7.098, 10.354, 6.076], [4.616, 2.47, 10.974], [1.998, 10.184, 11.094], [0.276, 7.023, 7.68], [9.284, 1.339, 11.668], [6.277, 9.044, 12.745], [0.23, 3.069, 9.178], [8.124, 0.929, 5.414], [8.824, 6.861, 11.339], [4.268, 9.744, 17.578], [0.896, 2.16, 22.642], [0.897, 7.415, 22.64], [6.149, 3.313, 23.064], [0.726, 10.351, 17.474], [2.641, 3.464, 17.782], [9.65, 8.564, 23.065], [9.647, 10.0, 21.536], [0.784, 1.105, 19.032], [9.576, 10.198, 19.413], [2.642, 8.562, 23.066], [7.896, 7.416, 22.645], [7.896, 0.911, 21.056], [4.396, 0.91, 21.054], [2.647, 4.749, 21.544], [6.147, 8.564, 23.073], [9.647, 6.122, 23.014], [5.836, 2.264, 18.728], [7.808, 3.142, 17.71], [7.928, 8.441, 17.578], [7.787, 1.346, 18.989], [2.246, 9.029, 17.765], [9.762, 3.744, 17.976], [8.521, 0.501, 17.314], [7.9, 3.637, 21.249], [4.397, 6.162, 21.058], [0.9, 6.153, 21.061], [8.56, 4.624, 14.205], [0.898, 3.628, 21.251], [4.396, 7.413, 22.645], [6.144, 0.873, 23.01], [2.646, 9.998, 21.535], [4.333, 4.66, 17.428], [0.896, 8.877, 21.242], [2.649, 6.12, 23.015], [6.148, 4.753, 21.539], [1.551, 4.115, 14.895], [4.28, 0.949, 18.818], [9.672, 9.35, 15.578], [6.146, 10.001, 21.541], [9.65, 4.751, 21.542], [7.366, 6.727, 16.587], [6.076, 4.95, 19.329], [9.859, 5.123, 19.406], [2.139, 3.228, 13.242], [9.106, 5.834, 16.764], [2.645, 3.31, 23.072], [6.246, 10.235, 19.177], [4.397, 3.636, 21.254], [7.561, 1.973, 15.015], [2.648, 4.927, 19.399], [4.443, 6.075, 18.913], [0.706, 6.9, 14.835], [9.646, 0.87, 23.009], [4.398, 8.884, 21.256], [0.896, 0.903, 21.057], [9.573, 2.283, 19.373], [2.817, 7.281, 18.526], [7.896, 6.163, 21.061], [2.723, 2.231, 19.327], [8.061, 10.658, 15.465], [9.647, 3.312, 23.069], [6.145, 6.122, 23.013], [9.655, 3.379, 15.99], [7.897, 2.167, 22.638], [0.947, 6.276, 18.925], [7.896, 8.884, 21.254], [2.645, 0.868, 23.007], [4.396, 2.163, 22.64], [10.305, 5.157, 15.271], [2.526, 10.224, 19.417], [5.632, 7.327, 17.693], [7.104, 7.4, 14.732], [6.344, 9.94, 16.049], [6.291, 3.954, 12.345], [1.18, 9.327, 13.437], [5.408, 6.417, 12.94], [3.711, 1.873, 16.99], [4.198, 0.216, 15.054], [9.582, 9.351, 17.757], [7.904, 3.532, 15.701], [10.818, 7.983, 18.115], [6.108, 3.882, 17.9], [6.102, 9.131, 17.709], [0.67, 8.666, 14.956], [4.026, 3.57, 13.406], [6.649, 4.737, 16.317], [8.036, 4.117, 12.644], [1.08, 5.073, 17.27], [3.097, 6.324, 14.846], [2.262, 8.747, 15.794], [2.051, 5.43, 12.712]]}, "run_times": ["melt and quench of 2 cells with the learned potential PET-MAD, 64 runs (164 atoms): 2,962 to 7,570 s each on 4 vCPUs (AMD EPYC).", "r²SCAN relaxation, 128 runs (164 atoms): 256 to 1,338 s each on 16 vCPUs (AMD EPYC, Intel Xeon).", "HSE06 single point, 4 runs (164 atoms): 573 to 1,251 s each on 16 vCPUs (AMD EPYC, Intel Xeon)."]}